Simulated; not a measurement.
{"formula": "Rb2NiF4", "space_group": "I4/mmm", "property": "dielectric response", "method": {"name": "r²SCAN+U (U = 2.4 eV on Ni) finite displacements for the vibrations and the Born charges, by forces and Berry phases, and HSE06 perturbation theory for the electronic permittivity, at 0 K, in its magnetic order and averaged over that order's domains", "program": "dft", "known_error": "In our tests of this method on magnetic insulators in which HSE06 gave a value, most of them with a U, the electronic permittivity was typically 5% from the measured one (12 crystals, whose mean errors reached 10%), and the static one typically 7% (15, many measured at room temperature, whose mean errors reached 21%)."}, "notes": ["Perturbation theory here doesn't take r²SCAN with spin, so the electronic permittivity is HSE06's, on the same structure.", "The indices and the reflectance, at normal incidence, hold well below the gap and above the vibrations, and the polarisability is by Clausius and Mossotti's relation. A single permittivity is a mean over directions, and the single index and the reflectance follow from the mean electronic permittivity. The principal indices are listed lowest first, and the birefringence is their spread.", "Tensors have x along a and y in the plane of a and b, and a Born tensor is that of the atom at its site's listed position, with a row for each direction of the field. An element's sites are numbered in the structure's order.", "The listed frequencies are harmonic, at Γ and transverse, with each degenerate set given once. Stability away from Γ wasn't calculated.", "The remaining notes are on the crystal's structure and ground state.", "In our tests on five chlorides and bromides, the gap in r²SCAN with a U was up to 1.5 eV too narrow. We have tested no fluoride, whose gap may be several eV too narrow.", "r²SCAN+U can choose the wrong magnetic order, or give one to a crystal that really has none."], "structure": {"cell": {"a": 4.09, "c": 13.699}, "sites": [["Rb", "4e", 0, 0, 0.3535], ["Ni", "2a", 0, 0, 0], ["F", "4c", 0, 0.5, 0], ["F", "4e", 0, 0, 0.1462]], "relaxed_in": "r²SCAN+U (U = 2.4 eV on Ni)", "starting_structure": "a calculated one from the Materials Project"}, "values": {"static_permittivity": 5.54, "electronic_permittivity": 2.2, "ionic_permittivity": 3.34, "refractive_index": 1.48, "principal_refractive_indices": [1.475, 1.489, 1.489], "birefringence": 0.013, "reflectance_below_the_gap": 0.038, "electronic_polarisability_Å3_per_formula_unit": 7.83, "static_permittivity_tensor": [[5.84, 0, 0], [0, 5.84, 0], [0, 0, 4.95]], "electronic_permittivity_tensor": [[2.22, 0, 0], [0, 2.22, 0], [0, 0, 2.18]], "born_charges_e": [{"site": "Rb", "mean": 1.24, "tensor": [[1.23, 0, 0], [0, 1.23, 0], [0, 0, 1.25]]}, {"site": "Ni", "mean": 2.09, "tensor": [[2.17, 0, 0], [0, 2.17, 0], [0, 0, 1.93]]}, {"site": "F1", "mean": -1.15, "tensor": [[-0.9, 0, 0], [0, -1.73, 0], [0, 0, -0.81]]}, {"site": "F2", "mean": -1.14, "tensor": [[-1.0, 0, 0], [0, -1.0, 0], [0, 0, -1.41]]}], "infrared_active_frequencies_cm-1": [121, 134, 195, 243, 285, 375, 389], "permittivity_that_each_adds": [1.01, 0.59, 0.23, 0.87, 0.05, 0.28, 0.31], "other_optical_frequencies_cm-1": [80, 122, 184, 219, 360], "highest_polar_longitudinal_frequency_cm-1": 450}, "ground_state": {"method": "r²SCAN+U", "program": "dft", "energy_above_hull_meV_per_atom": 0, "magnetic_order": "antiferromagnetic"}, "notes_on_the_results": {"notes": ["Of the 3.34 that the ions add to the mean permittivity, 1.01 comes from the vibration at 121 cm⁻¹ (kinetic energy 43% Rb, 33% Ni and 24% F), 0.87 from that at 243 cm⁻¹ (69% F and 30% Ni) and 0.59 from that at 134 cm⁻¹ (44% Rb, 29% F and 27% Ni). The polar vibrations' mean frequency, weighted by what each adds and taken over inverse squares, is 162 cm⁻¹.", "The lowest optical vibration's kinetic energy is 95% Rb, and the highest one's 86% F and 14% Ni.", "The structure's symmetry forbids piezoelectricity.", "For comparison, the crystal was relaxed again and calculated wholly in PBEsol, with a U of 6.2 eV on Ni. Its volume there is 0.7% smaller. Its gap on the k-mesh is then 5.16 eV. That gives a mean electronic permittivity of 2.37 and a static one of 6.25, with the lowest vibration at 77 cm⁻¹. That relaxation, and any run in PBEsol with phonons or Berry phases, count in this record's times, but not in its values."]}, "run_times": {"this_property": ["r²SCAN+U finite-difference Γ-point phonons with their ground state (14 atoms, 36 k-points, spin-polarised): 82 s on 16 vCPUs (AMD EPYC).", "r²SCAN+U single point with Berry-phase polarisation, 8 runs (14 atoms, 4×4×4 k-mesh, spin-polarised): 15 to 34 s each on 4 vCPUs (AMD EPYC), summing to 3.5 min.", "r²SCAN+U single point with Berry-phase polarisation, 3 runs (14 atoms, 4×4×4 k-mesh, spin-polarised): 13 to 15 s each on 16 vCPUs (AMD EPYC), summing to 42 s.", "HSE06 single point (14 atoms, 16 k-points, spin-polarised): 16 s on 16 vCPUs (AMD EPYC).", "HSE06 DFPT permittivity and Born charges with their ground state (14 atoms, 16 k-points, further k-points of its own for the field's response, spin-polarised): 2.0 min on 16 vCPUs (AMD EPYC).", "PBEsol+U single point, 2 runs (14 atoms, spin-polarised): 9 s (36 k-points) and 18 s (200 k-points) on 4 vCPUs (AMD EPYC).", "PBEsol+U relaxation (14 atoms, 36 k-points, spin-polarised, 5 steps): 11 s on 4 vCPUs (AMD EPYC).", "PBEsol+U single point with band energies, 2 runs (14 atoms, 200 k-points, spin-polarised): 11 s (bands at 44 k-points) and 14 s (bands at 74 k-points) on 16 vCPUs (AMD EPYC).", "PBEsol+U single point with band energies (14 atoms, 200 k-points, bands at 11 k-points, spin-polarised): 20 s on 4 vCPUs (AMD EPYC).", "PBEsol+U DFPT Γ-point phonons, permittivity and Born charges with their ground state (14 atoms, 36 k-points, further k-points of its own for the field's response, spin-polarised): 48 s on 16 vCPUs (AMD EPYC).", "Together these used 1.8 vCPU-hours."]}}